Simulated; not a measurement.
{"formula": "RbAgNpCl6", "space_group": "P-31c", "property": "effective masses", "method": {"name": "r²SCAN+rVV10 without spin–orbit coupling or phonons, as the bare bands' conductivity masses, averaged over each edge's carriers at 300 K", "program": "The DFT code and BoltzTraP2 26.3.1"}, "notes": ["A carrier's mass is the harmonic mean over directions.", "The distance to the next band is the least at one k-point, among the states within 0.1 eV of the edge.", "A density-of-states mass is that of one band with both spins which would hold as many carriers.", "Spin–orbit coupling splits a degenerate valence top, and can make the holes' density-of-states mass lighter.", "The moments are held in their order, which a real crystal may have lost at 300 K. Another order, even of nearly the same energy, can halve or double a heavy mass.", "In reality an actinide's 5f bands are much changed by spin–orbit coupling and by correlation, which are left out, so the figures for any edge that is made of them are only a rough guide.", "The remaining notes are on the crystal's structure and ground state.", "A partly filled 5f shell has several states in r²SCAN, and a calculation can end in one that is up to 0.1 eV per atom above the lowest, with another gap and another ranking of the magnetic orders.", "The ground state's moments on neptunium are the spins alone, without the orbital moments that spin–orbit coupling brings. The real moments on neptunium, and their order, may be quite different, or they may vanish.", "r²SCAN puts the filled 5f levels of neptunium too high and the empty ones too low, so the real gap may be much wider than r²SCAN's, as it was by 1.5 to 2 eV in our tests of three dioxides.", "r²SCAN+rVV10 can choose the wrong magnetic order, or give one to a crystal that really has none."], "caution": "Some of these results are doubtful; see the notes after them.", "structure": {"cell": {"a": 6.792, "c": 14.679}, "sites": [["Rb", "2b", 0, 0, 0], ["Ag", "2c", "1/3", "2/3", 0.25], ["Np", "2d", "2/3", "1/3", 0.25], ["Cl", "12i", 0.0137, 0.3639, 0.6451]], "relaxed_in": "r²SCAN+rVV10", "starting_structure": "a calculated one from the Alexandria database"}, "values": {"electron_mass_mₑ": 32, "electron_masses_by_direction_mₑ": {"in the ab plane": 38, "along c": 24}, "electron_density_of_states_mass_mₑ": 8.3, "effective_density_of_conduction_states_at_300_K_per_cm3": 6e+20, "conduction_bottom_at": "Γ", "distance_to_the_next_conduction_band_of_its_spin_eV": 0.0, "distance_to_the_conduction_bottom_of_the_other_spin_eV": 0.52, "hole_mass_mₑ": 9.1, "hole_masses_by_direction_mₑ": {"in the ab plane": 6.6, "along c": 41}, "hole_density_of_states_mass_mₑ": 6.8, "effective_density_of_valence_states_at_300_K_per_cm3": 4.4e+20, "valence_top_at": "Γ", "distance_to_the_next_valence_band_of_its_spin_eV": 0.0, "distance_to_the_valence_top_of_the_other_spin_eV": 0.21}, "ground_state": {"method": "r²SCAN+rVV10", "program": "dft", "energy_above_hull_meV_per_atom": 30, "magnetic_order": "ferromagnetic", "kind_of_order_is_decided_in_this_method": false}, "notes_on_the_results": {"notes": ["Two bands of one spin meet at the valence top, to within 5 meV.", "The gap of these bands, 1.45 eV, is well under HSE06's, 2.87, so their edges may be other states than the real ones, or have other shapes.", "A check of the slopes at some points suggests that the interpolation makes the electrons about 9% too light.", "The remaining notes are on the crystal's structure and ground state.", "The magnetic order is undecided, since the lowest states are too close to rank with confidence.", "The gap depends on the order: in r²SCAN+rVV10 and on the same k-points, another state, with opposed spins and no net moment, has a gap that is 0.05 eV wider."], "on_the_method": {"known_error": "We have no test on magnets or on bands as narrow as its electrons' and holes', whose masses depend strongly on the functional, and whose real carriers often hop as small polarons."}}, "run_times": {"this_property": ["r²SCAN+rVV10 single point with band energies, 4 runs (18 atoms, 75 k-points, spin-polarised): from 34 s (bands at 65 k-points) to 4.7 min (bands at 320 k-points) on 16 vCPUs, summing to 9.5 min.", "BoltzTraP2, band interpolation and Boltzmann transport (18 atoms, 20 bands, 62 irreducible k-points): 4 s on 4 vCPUs (AMD EPYC).", "Together these used 2.5 vCPU-hours."]}}